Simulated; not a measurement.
{"series": "Exchange of hydroxide, oxide or water for H₂O₂, to give V(V) with n × peroxide, at a net charge of +1", "what_changes": "the number of ligands, n", "about": "These values are gathered from the members' own records, and the series may have further members that aren't given here. A pair of members is compared in the methods that have both. The methods disagree on it if two put it in opposite orders, each by more than any stated margin, and it's otherwise too close to tell if one is within that margin. Signs are counted likewise. A percentage is null where the mean size is within the margin. Agreement between methods doesn't show that they're right.", "quantities": [{"quantity": "log₁₀ K of exchange, with 12 outer waters", "methods_and_checks": ["Single points in def2-TZVPD and SMD water, with any CCSD(T) in a local approximation (DLPNO) and near its basis limit, on B3LYP-D4's structures and vibrations of the lowest forms that a learned potential proposed, at 25 °C. Any CCSD(T) has ωB97M-V's outer waters. All methods share their arrangements, which scatter by about 6 kJ/mol a solute, so small differences between members may be chance. We found too few measured constants of this sort to check it. As a rough guide, this is the check of our binding constants. Against 553 binding constants that were measured, or follow from measured constants, ωB97M-V's values with 12 outer waters were 2.5 powers of ten off on average (50% of their mean size), with a mean error of +1.8.", "The local approximation can err more for a metal's oxo ions than for other species. On seven such reactions it was within 0.04 eV of canonical CCSD(T) for four, and off by 1.0, 2.2 and 2.3 powers of ten for the rest, the last being for HMnO₄'s pKa with no outer waters, which it puts at −2.0 against the canonical −4.3 (about 50% off)."], "members": [{"member": "n = 1", "note": "[VO₂(H₂O)₄]⁺ + H₂O₂ ⇌ [VO(O₂)(H₂O)₄]⁺ + H₂O.", "ωB97M-V": 6.7, "PBE0-D3(BJ)": 6.6, "r²SCAN-D4": 8.3, "CCSD(T)": 5.6}, {"member": "n = 2", "note": "[VO(O₂)(H₂O)₄]⁺ + H₂O₂ ⇌ [VO(H₂O₂)(O₂)(H₂O)₃]⁺ + H₂O.", "ωB97M-V": -0.9, "PBE0-D3(BJ)": 0.1, "r²SCAN-D4": -0.2, "CCSD(T)": -1.4}], "agreement": {"margin": 0.5, "all methods": {"on_each_member's_sign": {"agree": 1, "disagree": 0, "too_close_to_tell": 1}, "on_each_pair's_order": {"agree": 1, "disagree": 0}}, "PBE0-D3(BJ) against ωB97M-V": {"on_each_member's_sign": {"agree": 1, "disagree": 0, "too_close_to_tell": 1}, "on_each_pair's_order": {"agree": 1, "disagree": 0}, "mean_difference": 0.45, "mean_absolute_difference_as_percent_of_the_mean_size": 14.5, "mean_absolute_difference_in_changes_between_members_as_percent_of_their_mean_size": 14.5}, "r²SCAN-D4 against ωB97M-V": {"on_each_member's_sign": {"agree": 1, "disagree": 0, "too_close_to_tell": 1}, "on_each_pair's_order": {"agree": 1, "disagree": 0}, "mean_difference": 1.15, "mean_absolute_difference_as_percent_of_the_mean_size": 30.3, "mean_absolute_difference_in_changes_between_members_as_percent_of_their_mean_size": 11.8}, "CCSD(T) against ωB97M-V": {"on_each_member's_sign": {"agree": 2, "disagree": 0}, "on_each_pair's_order": {"agree": 1, "disagree": 0}, "mean_difference": -0.8, "mean_absolute_difference_as_percent_of_the_mean_size": 21.1, "mean_absolute_difference_in_changes_between_members_as_percent_of_their_mean_size": 7.9}}}, {"quantity": "log₁₀ K of exchange, with no outer waters", "methods_and_checks": ["Single points in def2-TZVPD and SMD water, with any CCSD(T) in a local approximation (DLPNO) and near its basis limit, on B3LYP-D4's structures and vibrations of the lowest forms that a learned potential proposed, at 25 °C. Each species' form was chosen by ωB97M-V, allowing for outer waters, and so needn't be its lowest without them, or in another method. We found too few measured constants of this sort to check it. As a rough guide, this is the check of our binding constants. Against 553 binding constants that were measured, or follow from measured constants, ωB97M-V's values with no outer waters were 9.3 powers of ten off on average (185% of their mean size), with a mean error of +9.3.", "The local approximation can err more for a metal's oxo ions than for other species. On seven such reactions it was within 0.04 eV of canonical CCSD(T) for four, and off by 1.0, 2.2 and 2.3 powers of ten for the rest, the last being for HMnO₄'s pKa with no outer waters, which it puts at −2.0 against the canonical −4.3 (about 50% off)."], "members": [{"member": "n = 1", "note": "[VO₂(H₂O)₄]⁺ + H₂O₂ ⇌ [VO(O₂)(H₂O)₄]⁺ + H₂O.", "ωB97M-V": 6.5, "PBE0-D3(BJ)": 6.7, "r²SCAN-D4": 9.1, "LC-ωPBE-D3(BJ)": 6.1, "CCSD(T)": 5.4}, {"member": "n = 2", "note": "[VO(O₂)(H₂O)₄]⁺ + H₂O₂ ⇌ [VO(H₂O₂)(O₂)(H₂O)₃]⁺ + H₂O.", "ωB97M-V": -4.9, "PBE0-D3(BJ)": -4.6, "r²SCAN-D4": -4.0, "LC-ωPBE-D3(BJ)": -5.2, "CCSD(T)": -5.4}], "agreement": {"margin": 0.5, "all methods": {"on_each_member's_sign": {"agree": 2, "disagree": 0}, "on_each_pair's_order": {"agree": 1, "disagree": 0}}, "PBE0-D3(BJ) against ωB97M-V": {"on_each_member's_sign": {"agree": 2, "disagree": 0}, "on_each_pair's_order": {"agree": 1, "disagree": 0}, "mean_difference": 0.25, "mean_absolute_difference_as_percent_of_the_mean_size": 4.4, "mean_absolute_difference_in_changes_between_members_as_percent_of_their_mean_size": 0.9}, "r²SCAN-D4 against ωB97M-V": {"on_each_member's_sign": {"agree": 2, "disagree": 0}, "on_each_pair's_order": {"agree": 1, "disagree": 0}, "mean_difference": 1.75, "mean_absolute_difference_as_percent_of_the_mean_size": 30.7, "mean_absolute_difference_in_changes_between_members_as_percent_of_their_mean_size": 14.9}, "LC-ωPBE-D3(BJ) against ωB97M-V": {"on_each_member's_sign": {"agree": 2, "disagree": 0}, "on_each_pair's_order": {"agree": 1, "disagree": 0}, "mean_difference": -0.35, "mean_absolute_difference_as_percent_of_the_mean_size": 6.1, "mean_absolute_difference_in_changes_between_members_as_percent_of_their_mean_size": 0.9}, "CCSD(T) against ωB97M-V": {"on_each_member's_sign": {"agree": 2, "disagree": 0}, "on_each_pair's_order": {"agree": 1, "disagree": 0}, "mean_difference": -0.8, "mean_absolute_difference_as_percent_of_the_mean_size": 14.0, "mean_absolute_difference_in_changes_between_members_as_percent_of_their_mean_size": 5.3}}}, {"quantity": "the product's shortest bond from the centre to that ligand, in Å", "methods_and_checks": ["B3LYP-D4 in C-PCM water, with no outer waters. Each species' form was chosen by ωB97M-V, allowing for outer waters, and so needn't be its lowest without them, or in another method."], "members": [{"member": "n = 1", "note": "In [VO(O₂)(H₂O)₄]⁺.", "B3LYP-D4": 1.846}, {"member": "n = 2", "note": "In [VO(H₂O₂)(O₂)(H₂O)₃]⁺.", "B3LYP-D4": 1.833}]}]}